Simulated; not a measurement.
{"formula": "CuAg2Al6", "space_group": "Immm", "property": "electric field gradients and quadrupole couplings", "method": {"name": "r²SCAN", "program": "dft", "known_error": "In our tests on 74 crystals, 83 quadrupole couplings of various elements lay typically 10% from the measured ones, and within 25% four times in five, though small ones can be far off."}, "caution": "Some of these results are doubtful; see the notes after them.", "structure": {"cell": {"a": 4.164, "b": 6.028, "c": 12.565}, "sites": [["Cu", "2a", 0, 0, 0], ["Ag", "4i", 0, 0, 0.3351], ["Al", "4h", 0, 0.268, 0.5], ["Al", "8l", 0, 0.2389, 0.1609]], "relaxed_in": "r²SCAN", "starting_structure": "a calculated one from the Alexandria database"}, "values": {"sites": null}, "ground_state": {"method": "r²SCAN", "program": "dft", "energy_above_hull_meV_per_atom": 18, "magnetic_order": "none"}, "notes_on_the_results": {"notes": ["The gradients are for atoms at rest. Vzz is the tensor's principal value of largest size, in 10²¹ V/m², and η its asymmetry. C_Q is the size of eQVzz/h, for ⁶³Cu, which has spin 3/2 and Q = −220 mb (Stone, IAEA, INDC(NDS)-0833, 2021). A site's number counts its element's sites in the structure's order. None is given as a value, since a gradient at Cu didn't settle.", "The gradient at Cu didn't settle, since its Vzz of about +0.20 changes by 0.05 on a coarser mesh of k-points.", "Vzz at other sites: Ag +1.50 (with η = 0.96, so of unsure sign), Al1 −0.52, Al2 −0.42.", "At another element's site that isn't called unsure, a coarser mesh of k-points may change the gradient by up to a quarter, or by 0.04 × 10²¹ V/m² where it is small."]}, "run_times": {"this_property": ["r²SCAN single point with electric field gradients, 2 runs (9 atoms): 8 s (1,125 k-points) and 13 s (2,560 k-points) on 16 vCPUs (AMD EPYC)."]}}